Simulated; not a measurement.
{"formula": "La2MgPd2", "space_group": "P4/mbm", "property": "Bader charges", "method": {"name": "r²SCAN, with Bader's analysis of the density", "program": "our DFT code", "known_error": "In our tests on over 100 crystals, our DFT code's and VASP's mean charges of an element differed by 0.01 e in the median, and by about 0.3 e at most, in perchlorates, where our DFT code's match a calculation with all the electrons."}, "notes": ["A Bader charge is not an oxidation state: in a salt it's usually smaller, and in an alloy it also counts how the atoms share the space.", "Our own script averages the atoms' charges, and gives any maximum of the density on a bond between two like atoms of a non-metal or metalloid to those atoms.", "Electrons between the atoms, as in an electride, count as an atom's unless the density has a maximum there."], "structure": {"cell": {"a": 7.88, "c": 4.035}, "sites": [["La", "4g", 0.172, 0.672, 0], ["Mg", "2b", 0, 0, 0.5], ["Pd", "4h", 0.3692, 0.8692, 0.5]], "relaxed_in": "r²SCAN", "starting_structure": "a calculated one from the Open Quantum Materials Database"}, "values": {"mean_charges_e": {"La": 1.33, "Mg": 0.75, "Pd": -1.71}, "mean_basin_volumes_Å3": {"La": 23.8, "Mg": 16.2, "Pd": 30.7}}, "ground_state": {"method": "r²SCAN", "program": "our DFT code", "energy_above_hull_meV_per_atom": 0, "magnetic_order": "none"}, "run_times": {"this_property": ["Our DFT code, r²SCAN single point with Bader charges (10 atoms, 350 k-points): 37 s on 4 vCPUs (AMD EPYC)."]}}